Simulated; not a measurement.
{"formula": "Co2SiP", "space_group": "P2_1/c", "property": "relaxed structure and formation energy", "method": {"name": "r²SCAN", "program": "dft", "known_error": "On compounds other than oxides and halides in our tests, it missed measured formation enthalpies by 0.06 eV per atom and volumes by 1.6% on average. Its competing phases and elements may have used any of our builds. Put on one zero, their energies agreed within 0.13 meV per atom in nine of ten, but about one magnetic run in fifty ended in another state."}, "notes": ["A learned potential took the relaxation's first steps, and DFT finished it. No distortion of lower symmetry was looked for, except any that an order of spins or orbitals brings, so the crystal may be unstable against one.", "The hull is built from a list of measured and predicted phases of these elements, in the same method. Most of those were relaxed by a learned potential and then loosely by DFT, which in a few left the potential's cell as it was.", "In our tests the cohesive energies of 22 transition metals missed by 0.4 eV per atom on average, and a compound carries its elements' errors in proportion.", "The states at the Fermi level are averaged over about 0.1 eV.", "A label such as Co1 counts that element's sites, in the structure's order.", "r²SCAN puts the magnetic metals Cr, Fe and Co too low in energy beside many of their compounds, so one that has been made can seem unstable, most of all where that element is among its competing phases. In our tests, the formation energies of CoSb, Co₂P, Zr₂Co, HfCo₂, FeGe, FeSi and Cr₃Si lay about 0.1 to 0.2 eV per atom above measured ones, but those of Pt's alloys with Cr or Fe (CrPt₃, FePt, FePt₃ and Fe₃Pt) lay about as far below."], "structure": {"cell": {"a": 6.472, "b": 5.597, "c": 4.991, "beta": 90.12}, "sites": [["Co", "4e", 0.1087, 0.2014, 0.4968], ["Co", "4e", 0.3575, 0.6982, 0.002], ["Si", "4e", 0.3798, 0.0892, 0.1871], ["P", "4e", 0.1301, 0.5678, 0.3151]], "relaxed_in": "r²SCAN", "before_relaxation": {"source": "a guess, made by putting other elements into another crystal's structure, and relaxing or resizing it with learned potentials", "space_group": "P2_1/c", "cell": {"a": 6.423, "b": 5.611, "c": 5.014, "beta": 90.08}, "sites": [["Co", "4e", 0.1063, 0.2004, 0.4938], ["Co", "4e", 0.3547, 0.698, 0.0018], ["Si", "4e", 0.3796, 0.0905, 0.188], ["P", "4e", 0.129, 0.5653, 0.3146]]}}, "values": {"formation_energy_eV_per_atom": -0.516, "energy_above_hull_meV_per_atom": 0, "cohesive_energy_eV_per_atom": 4.89, "band_gap_eV": 0.0, "states_at_fermi_level_per_eV_per_atom": 0.17, "unenhanced_sommerfeld_coefficient_mJ_per_K2_per_mol_of_atoms": 0.39, "density_g_per_cm3": 6.5, "volume_Å3_per_atom": 11.3, "magnetic_order": "none", "dimensions_of_bonding": 3, "is_polar": false, "nearest_neighbours_Å": {"Co–P": 2.18, "Co–Si": 2.25}, "neighbours": {"Co1": "4 P at 2.19 to 2.32 Å, 2 Si at 2.31 and 2.42 Å and 4 Co (2 at 2.55, 1 at 2.66 and 1 at 2.76 Å)", "Co2": "2 P at 2.18 and 2.27 Å, 4 Si (1 at 2.25, 1 at 2.28 and 2 at 2.38 Å) and 3 Co (2 at 2.56 and 1 at 2.76 Å)", "Si": "6 Co at 2.25 to 2.42 Å, 1 P at 2.61 Å and 1 Si at 2.63 Å", "P": "6 Co at 2.18 to 2.32 Å, 1 Si at 2.61 Å and 1 P at 2.61 Å"}, "lowest_mixture_of_other_formulas": [{"formula": "Co4SiP3", "space_group": "Pm", "share_of_atoms": 0.667, "formation_energy_eV_per_atom": -0.516, "structure_is_from": "our own calculations"}, {"formula": "CoSi", "space_group": "P2_13", "share_of_atoms": 0.333, "formation_energy_eV_per_atom": -0.479, "structure_is_from": "the Materials Project"}], "energy_above_that_mixture_meV_per_atom": -12}, "notes_on_the_results": {"notes": ["Through its 4 P, Co1 shares edges with 5 Co, and corners with 10 Co (Co–P–Co 76 to 140°). Through its 2 P, Co2 shares an edge with 1 Co, and corners with 8 Co (Co–P–Co 70 to 140°). That count leaves out Si.", "The formation energy is relative to ferromagnetic fcc Co (lower in r²SCAN than its usual form), diamond Si and black P (measured enthalpies usually start from red P or else from white P, which lies higher).", "An estimate puts this formula's other structure higher. It rests on a stored DFT result in the DFT code's r²SCAN. The nearest is in space group Pmn2_1, and is estimated to lie about 10 meV per atom higher.", "The relaxed crystal is itself among the listed phases, one built by analogy with a form of Co₂GeP.", "No lower state came from starting with parallel or opposed spins.", "Its electrons could fill whole bands, but these overlap the next by at least 0.89 eV."]}, "run_times": {"relaxation_and_ground_state": ["The learned potential PET-OMat, first guess at the structure, which DFT may not use (16 atoms): 10 s on 4 vCPUs (AMD EPYC).", "r²SCAN single point, 2 runs (16 atoms): 15 s (180 k-points, light settings) and 17 s (48 k-points, spin-polarised) on 4 vCPUs (AMD EPYC).", "r²SCAN single point, 8 runs (16 atoms): from 11 s to 22 s (both of those: 180 k-points, spin-polarised, light settings) on 16 vCPUs (AMD EPYC), summing to 2.1 min.", "r²SCAN relaxation (16 atoms, 240 k-points, 6 steps): 17 s on 16 vCPUs (AMD EPYC).", "r²SCAN single point with band energies (16 atoms, 252 k-points, bands at 346 k-points): 18 s on 16 vCPUs (AMD EPYC).", "Together these used 45 vCPU-minutes."]}}